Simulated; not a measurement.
{"formula": "LaSb3S6", "space_group": "P2_1/m", "property": "electric field gradients and quadrupole couplings", "method": {"name": "r²SCAN+rVV10", "program": "dft", "known_error": "In our tests on 74 crystals, 83 quadrupole couplings of various elements lay typically 10% from the measured ones, and within 25% four times in five, though small ones can be far off."}, "notes": ["The gradients are for atoms at rest. Vzz is the tensor's principal value of largest size. A coupling is the size of eQVzz/h, for the isotope's tabulated quadrupole moment Q (Stone, IAEA, INDC(NDS)-0833, 2021). A site's number counts its element's sites in the structure's order.", "Spin–orbit coupling is left out, which can move the gradients at and beside Sb. In our tests it moved some heavy elements' by next to nothing, and Bi's in Bi₂Se₃ by over half.", "The remaining notes are on the crystal's structure and ground state.", "Without spin–orbit coupling, a narrow gap in r²SCAN+rVV10 of a compound of Sb, Te, Hg or Tl can be too wide as well as too narrow."], "caution": "Some of these results are doubtful; see the notes after them.", "structure": {"cell": {"a": 11.449, "b": 3.902, "c": 11.624, "beta": 100.1}, "sites": [["La", "2e", 0.1858, 0.25, 0.0255], ["Sb", "2e", 0.336, 0.25, 0.4172], ["Sb", "2e", 0.5838, 0.25, 0.1634], ["Sb", "2e", 0.9718, 0.25, 0.6979], ["S", "2e", 0.122, 0.25, 0.4484], ["S", "2e", 0.272, 0.25, 0.7894], ["S", "2e", 0.62, 0.25, 0.4417], ["S", "2e", 0.6176, 0.25, 0.96], ["S", "2e", 0.7873, 0.25, 0.7774], ["S", "2e", 0.9604, 0.25, 0.121]], "relaxed_in": "r²SCAN+rVV10", "starting_structure": "a calculated one from the Open Quantum Materials Database"}, "values": {"sites": {"La": {"Vzz_1e21_V_per_m2": -4.01, "asymmetry": 0.43, "isotope": "139La", "quadrupole_coupling_size_MHz": 20.0, "highest_NQR_line_MHz": 4.2}, "Sb1": {"Vzz_1e21_V_per_m2": -17.5, "asymmetry": 0.44, "Vzz_axis": "at 46° to its shortest bond (to S)", "isotope": "121Sb", "quadrupole_coupling_size_MHz": 230, "highest_NQR_line_MHz": 66.7}, "Sb2": {"Vzz_1e21_V_per_m2": -22.6, "asymmetry": 0.23, "Vzz_axis": "at 38° to its shortest bond (to S)", "isotope": "121Sb", "quadrupole_coupling_size_MHz": 297, "highest_NQR_line_MHz": 88.2}, "Sb3": {"Vzz_1e21_V_per_m2": -23.6, "asymmetry": 0.11, "Vzz_axis": "towards a neighbouring S", "isotope": "121Sb", "quadrupole_coupling_size_MHz": 310, "highest_NQR_line_MHz": 92.8}, "S1": {"Vzz_1e21_V_per_m2": -5.49, "asymmetry": 1.0, "isotope": "33S", "quadrupole_coupling_size_MHz": 9.21, "highest_NQR_line_MHz": 5.32}, "S2": {"Vzz_1e21_V_per_m2": -13.9, "asymmetry": 0.53, "isotope": "33S", "quadrupole_coupling_size_MHz": 23.4, "highest_NQR_line_MHz": 12.2}, "S3": {"Vzz_1e21_V_per_m2": -13.6, "asymmetry": 0.51, "isotope": "33S", "quadrupole_coupling_size_MHz": 22.9, "highest_NQR_line_MHz": 11.9}, "S4": {"Vzz_1e21_V_per_m2": 10.2, "asymmetry": 0.42, "isotope": "33S", "quadrupole_coupling_size_MHz": 17.2, "highest_NQR_line_MHz": 8.84}, "S5": {"Vzz_1e21_V_per_m2": 10.7, "asymmetry": 0.43, "isotope": "33S", "quadrupole_coupling_size_MHz": 17.9, "highest_NQR_line_MHz": 9.23}, "S6": {"Vzz_1e21_V_per_m2": -5.61, "asymmetry": 0.49, "isotope": "33S", "quadrupole_coupling_size_MHz": 9.42, "highest_NQR_line_MHz": 4.89}}}, "ground_state": {"method": "r²SCAN+rVV10", "program": "dft", "energy_above_hull_meV_per_atom": 4, "magnetic_order": "none"}, "notes_on_the_results": {"notes": ["By Löwdin's projections, Sb1's p orbital along the axis of Vzz holds 0.89 electrons, and the two across it 0.73 each on average; Sb2's p orbital along the axis of Vzz holds 0.93 electrons, and the two across it 0.73 each on average; Sb3's p orbital along the axis of Vzz holds 0.86 electrons, and the two across it 0.73 each on average. These counts move charge from anions to cations, so they compare only between sites with like neighbours, and to about 0.03 electron. In our tests an imbalance of under 0.2 electron followed the gradient poorly.", "Where the asymmetry is near 1, Vzz's sign and axis say little."]}, "run_times": {"this_property": ["r²SCAN+rVV10 single point with electric field gradients (20 atoms, 90 k-points): 12 s on 16 vCPUs (AMD EPYC).", "r²SCAN+rVV10 single point (20 atoms, 90 k-points): 24 s on 16 vCPUs (AMD EPYC).", "Together these used 9.6 vCPU-minutes."]}}